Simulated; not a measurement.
{"formula": "NiWO4", "space_group": "C2/m", "property": "Bader charges", "method": {"name": "r²SCAN+U (U = 2.4 eV on Ni and 3 eV on W), with Bader's analysis of the density", "program": "our DFT code", "known_error": "In our tests on over 100 crystals, our DFT code's and VASP's mean charges of an element differed by 0.01 e in the median, and by about 0.3 e at most, in perchlorates, where our DFT code's match a calculation with all the electrons."}, "notes": ["Sites are numbered by element in the order of the structure's list, and are given only where an element's atoms differ by 0.05 e or more.", "A Bader charge is not an oxidation state: in a salt it's usually smaller, and in an alloy it also counts how the atoms share the space.", "Our own script averages the atoms' charges, and gives any maximum of the density on a bond between two like atoms of a non-metal or metalloid to those atoms.", "The values leave out spin–orbit coupling.", "The remaining notes are on the crystal's structure and ground state.", "In our tests on oxides of divalent Mn or Ni, the gap in r²SCAN with a U was mostly too narrow, by up to 1.8 eV.", "r²SCAN+U can choose the wrong magnetic order, or give one to a crystal that really has none."], "caution": "The crystal's structure or ground state is in some doubt; see the notes after the results.", "structure": {"cell": {"a": 9.634, "b": 8.781, "c": 7.724, "beta": 114.43}, "sites": [["Ni", "4g", 0, 0.1876, 0], ["Ni", "4i", 0.1873, 0, 0.3429], ["W", "4h", 0, 0.2152, 0.5], ["W", "4i", 0.2159, 0, 0.8631], ["O", "4i", 0.1516, 0, 0.0627], ["O", "4i", 0.1501, 0, 0.5866], ["O", "8j", 0.0049, 0.1503, 0.7392], ["O", "8j", 0.1564, 0.3369, 0.5768], ["O", "8j", 0.162, 0.3439, 0.0794]], "relaxed_in": "r²SCAN+U (U = 2.4 eV on Ni and 3 eV on W)", "starting_structure": "a guess, made by putting other elements into another crystal's structure, and relaxing or resizing it with learned potentials"}, "values": {"mean_charges_e": {"Ni": 1.42, "W": 3.1, "O": -1.13}, "charges_of_unlike_sites_e": {"O1": -1.2, "O2": -1.28, "O3": -1.24, "O4": -1.02, "O5": -1.03}, "mean_basin_volumes_Å3": {"Ni": 8.7, "W": 9.4, "O": 13.6}}, "ground_state": {"method": "r²SCAN+U", "program": "our DFT code", "energy_above_hull_meV_per_atom": 35, "magnetic_order": "ferromagnetic", "kind_of_order_is_decided_in_this_method": false}, "notes_on_the_results": {"notes": ["The basins leave out 2% of the cell, where the density is under 0.001 electrons per bohr³.", "The remaining notes are on the crystal's structure and ground state.", "The crystal lies 35 meV per atom above another structure of this formula, a measured one (COD 8103678) in space group P2/c.", "The magnetic order is undecided, since the lowest states are too close to rank with confidence.", "The gap depends on the order: in r²SCAN+U and on the same k-points, another state, with opposed spins and no net moment, has a gap that is 0.25 eV wider."]}, "run_times": {"this_property": ["Our DFT code, r²SCAN+U single point with Bader charges (24 atoms, 256 k-points, spin-polarised): 86 s on 16 vCPUs (AMD EPYC)."]}}